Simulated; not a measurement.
{"material": "amorphous Si₇₀Zn₂₄Al₆ oxide", "nominal_atomic_percent": {"Al": 2.2, "O": 63.37, "Si": 25.64, "Zn": 8.79}, "how_its_cells_were_made": "The learned potential PET-MAD-S 1.6 cooled 6 melts of about 101 atoms (starting temperature 3900 to 4200 K) at 85 to 93 K/ps, with its pressure corrected to DFT's, to 45% of their starting temperature, and then to 300 K in a few ps. VASP, in r²SCAN+rVV10 without spin, then relaxed each glass's atoms and volume at 0 K. Springs kept the hot anions from pairing. So fast a quench leaves more disorder than a real glass has, and the composition may really crystallise or unmix.", "cell": "Number 3 of 6. One cell's values scatter about the glass's.", "atoms_in_the_cell": {"Al": 2, "O": 64, "Si": 26, "Zn": 9}, "structure": {"method": "A learned potential's quench, last relaxed in r²SCAN+rVV10 by our DFT code.", "cubic_cell_side_angstrom": 11.449, "positions_angstrom": {"Al": [[3.72, 4.69, 1.95], [8.47, 4.6, 4.46]], "O": [[6.6, 2.78, 1.07], [1.67, 9.5, 6.91], [10.85, 7.09, 1.75], [3.66, 5.36, 4.99], [8.08, 1.91, 7.75], [1.8, 9.21, 4.22], [0.6, 4.64, 6.16], [10.54, 5.45, 10.33], [5.69, 2.18, 8.89], [0.6, 5.55, 3.56], [4.08, 3.33, 7.11], [7.65, 3.45, 3.46], [4.88, 4.68, 9.2], [6.16, 0.46, 3.48], [6.64, 6.04, 10.72], [3.34, 0.86, 7.19], [8.45, 10.23, 5.11], [3.92, 1.24, 2.55], [3.95, 10.75, 4.44], [1.15, 3.91, 10.77], [3.63, 4.28, 0.28], [2.84, 6.82, 7.03], [3.38, 9.37, 9.11], [7.87, 1.64, 10.35], [2.4, 1.97, 0.56], [10.93, 4.5, 1.34], [3.19, 2.76, 9.59], [10.62, 2.77, 4.83], [10.1, 2.97, 10.91], [2.59, 3.54, 2.72], [0.78, 6.92, 8.89], [10.64, 8.02, 10.73], [9.87, 9.49, 1.29], [7.54, 8.69, 8.65], [8.04, 7.34, 6.43], [11.12, 10.12, 5.21], [1.29, 1.12, 2.82], [7.76, 10.98, 1.72], [5.74, 9.54, 10.36], [9.52, 4.81, 5.89], [5.24, 4.23, 2.81], [0.27, 7.6, 5.85], [3.92, 8.99, 2.48], [5.39, 6.77, 6.45], [8.43, 7.41, 0.64], [9.51, 5.64, 3.44], [4.59, 1.89, 5.04], [3.77, 8.16, 11.45], [9.96, 0.45, 6.6], [10.1, 0.96, 9.19], [3.57, 6.41, 2.05], [7.32, 5.29, 1.65], [4.93, 7.28, 9.22], [6.86, 11.26, 8.75], [9.64, 9.36, 7.25], [9.64, 7.05, 8.48], [2.09, 2.54, 5.44], [9.78, 0.53, 0.35], [10.54, 2.88, 7.49], [6.97, 5.09, 5.41], [6.96, 5.74, 8.15], [3.98, 8.1, 4.94], [8.28, 10.13, 10.71], [5.9, 7.53, 1.38]], "Si": [[8.93, 10.64, 0.65], [9.95, 7.97, 0.75], [7.08, 1.41, 8.94], [4.46, 8.59, 10.05], [3.42, 2.1, 6.22], [10.86, 5.64, 2.48], [4.27, 7.73, 1.5], [2.48, 1.95, 2.19], [9.74, 10.41, 6.01], [4.63, 0.68, 3.9], [7.05, 6.58, 0.74], [10.78, 6.87, 9.61], [4.46, 3.22, 8.71], [6.88, 6.21, 6.6], [11.08, 4.2, 11.2], [5.85, 5.95, 9.33], [3.91, 6.75, 5.83], [9.68, 1.54, 7.73], [2.62, 3.25, 11.03], [0.87, 9.08, 5.55], [6.74, 3.89, 2.2], [3.4, 9.27, 3.99], [8.72, 8.12, 7.7], [10.72, 3.71, 6.11], [7.12, 9.91, 9.61], [9.48, 1.55, 10.58]], "Zn": [[6.65, 1.09, 1.69], [2.14, 8.15, 8.31], [0.59, 1.7, 4.39], [7.68, 10.77, 3.61], [10.76, 6.25, 4.98], [3.0, 10.65, 7.7], [5.25, 4.25, 4.76], [1.93, 4.38, 4.5], [1.05, 6.12, 7.16]]}}, "density": {"method": "The volume that VASP's r²SCAN+rVV10 gave after the learned potential's quench.", "known_error": "It was 4% from the measured density (root mean square) in 45 oxide glasses and dense films.", "g_per_cm3": 2.65}, "thermal_conductivity": {"method": "Calculated by the harmonic theory of Allen and Feldman, in r²SCAN+rVV10 without spin, by our plane-wave PAW DFT code. That relaxed the cell's atoms again at its volume, to 0.003 eV/Å, and found its force constants by perturbation theory, at 500 eV and Γ. They were interpolated to 4×4×4 wavevectors, with the long-ranged forces of the Born charges. A mode's diffusivity sums its couplings to the others by the heat flux, and we gave that sum's delta function a Gaussian's standard deviation of 1.4 meV, which is four spacings of the lower half of the modes. The modes have Bose–Einstein statistics, and the structure is frozen at every temperature. Anharmonicity, the long free paths of sound waves, any electrons' heat and a film's interfaces are left out.", "known_error": "It usually reads low, and it failed its check on films. For about 55 bulk oxide glasses at room temperature, it gave a median 0.8 of the measured value, and 0.65 to 1.1 for eight in ten. About a quarter of those were measured as diffusivities, which we multiplied by our own heat capacities. For 19 oxide and nitride films the median was 0.8 too, but that range was 0.5 to 1.6, and it predicted the changes between one laboratory's films no better than assuming none. In–Zn and In–Ga–Zn oxides read 0.45 to 0.75, and no oxide of Hf or Zr could be checked. Other temperatures are nearly unchecked, and the cold values can be much lower still, as Si₃N₄'s was at 100 K.", "cautions": ["Some of these results are doubtful; see the notes after them."], "at_300_k_w_per_m_k": 0.776, "along_x_y_and_z_at_300_k_w_per_m_k": [0.665, 0.835, 0.827], "by_temperature_w_per_m_k": {"100 K": 0.414, "150 K": 0.556, "200 K": 0.653, "250 K": 0.723, "300 K": 0.776, "400 K": 0.847, "500 K": 0.892, "600 K": 0.921}, "notes_on_the_results": {"cautions": ["In this cell, some interpolated modes away from Γ are imaginary, and are left out."]}}, "dielectric_response": {"method": "Perturbation theory in r²SCAN+rVV10 by our DFT code, on a shifted 2×2×2 mesh, with the ions' part from the harmonic modes at Γ. One soft mode can dominate that part in a cell.", "known_error": "These weren't themselves checked against measurements. In 356 oxide cells both constants were a median 2% above those of a method in VASP, whose static constant erred by about 25% against measured oxides. That one was 1.6 to 1.8 times too high for five of nine films with much La or Zr, and only 0.4 to 0.6 of the four highest measured constants, those of Nb₂O₅, SrTa₂O₆, LaLuO₃ and a bismuth borate.", "electronic_dielectric_constant": 2.3, "static_dielectric_constant": 5.03, "mean_born_charges_e": {"Al": 2.63, "O": -1.65, "Si": 3.2, "Zn": 1.9}}, "run_times": ["r²SCAN+rVV10 relaxation, perturbation theory with a field and Allen–Feldman sums in our DFT code (101 atoms): 513 s on 16 vCPUs (AMD EPYC)."]}